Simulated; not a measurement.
{"material": "amorphous SiO₂/largely crystalline HfO₂ with an oxide layer of 50% Sm and 50% Sr", "family": "dipole layers between amorphous silica and largely crystalline hafnia", "design": {"dopant": "Sm", "codopant": "Sr", "share": 50}, "added_cations_1e14_per_cm2": {"Sm": 3.63, "Sr": 3.63}, "method": "Learned potentials made this structure. NEP89 quenched the two films, and PET-MAD relaxed them, and then, with every mass set to 25 u, melted the middle of the stack at 5000 K, held it at 3200 K for 4.5 ps, cooled it to 1400 K in 9 ps and then to 100 K, and relaxed it. r²SCAN in our DFT code at 500 eV (PAW, Γ point, dipole correction) then relaxed it for up to 12 steps, towards 0.12 eV/Å. Atoms tagged 0 stayed where the potentials put them, and those tagged 2 moved as one body. The undoped stacks' and crystalline oxides' values were calculated beforehand in our DFT code, with the same PAW files. A threshold shift is the vacuum step of a blank, which is the same stack with a layer of HfO₂, less this stack's. The learned potential is poor for open 4f shells, so it melted Y in place of Sm, and only the DFT relaxation tells the two apart. There Sm is trivalent, with its 4f electrons held in the core, so their levels are left out of the gap.", "check_against_measurements": "This method missed its check: for six elements, differences between mean shifts were 0.32 V off, where 0.25 was allowed and predicting no change gives 0.44. That supports a large change's direction, and not its size. The other quantities are unchecked. No measured shift was compared for Sm. Measured with Sr alone, in other stacks: the most negative of five caps of unknown dose (Kirsch et al., Applied Physics Letters, 2008), whose shifts were 0.25 to 0.6 V in size (Sivasubramani et al., VLSI Symposium 2007).", "limits": "There is no silicon channel, gate metal or fixed charge, and the layer was put at the interface by hand. The potentials have no explicit long-range electrostatics. PET-MAD's energies favour large dipoles more than r²SCAN's do, so it probably exaggerates differences between layers. The slab's free faces can set its gap. The melt's height is fixed by an assumed volume for each oxide, which the added thickness mostly repeats.", "note": "This is one small glass. Its step scatters from glass to glass by 0.6 to 1.2 V, depending on the layer, so only the mean of many is a prediction. A state's shares are as our DFT code divides it among the atoms, and another division would give other shares.", "caution": "Some of these results are doubtful; see the notes after them.", "zero_of_the_shifts": "The blank only adds HfO₂ to HfO₂, which should shift nothing, yet its vacuum step lies 0.26 ± 0.05 V from that of the stack with no layer, for an unknown cause. So the zero of these shifts is unsure by about that much, and those from the blank were mostly more negative than the measured ones.", "threshold_shift_of_all_cells_V": {"mean": -0.923, "standard_error": 0.067, "cells": 128, "mean_from_the_stack_with_no_layer": -0.659}, "r2SCAN": {"vacuum_step_hafnia_less_silica_eV": -0.389, "slab_gap_eV": 4.292, "highest_filled_state_shares": {"O": 0.95, "Si": 0.0, "Hf": 0.05, "Sr": 0.0, "Sm": 0.0}, "lowest_empty_state_shares": {"O": 0.66, "Si": 0.2, "Hf": 0.01, "Sr": 0.05, "Sm": 0.07}, "threshold_shift_V": -0.665, "largest_force_left_eV_per_angstrom": 0.108, "dopants": {"Sm": {"effective_coordination_number": 4.69, "oxygen_bond_angstrom": 2.3, "share_of_its_oxygens_on_Si": 0.72, "share_of_its_oxygens_on_Hf": 0.28}, "Sr": {"effective_coordination_number": 5.05, "oxygen_bond_angstrom": 2.501, "share_of_its_oxygens_on_Si": 0.5, "share_of_its_oxygens_on_Hf": 0.5}}, "Si_O_Si_bridges": 41, "oxygens_on_one_Si": 14, "O_O_bonds": 0}, "structure_from_the_learned_potentials": {"cell_angstrom": [10.5, 10.5, 29.0], "elements": "O Si O O O Si Si Si Si O O Si O O Si O O Si O O O Si O O O O O Si Si Si O O O O O Si O Si O Si O O O Si Si O O O Si Si O O Si O Si O O O O O O Si O O Si O O O O O O Si Hf O O Hf O Hf O Hf O O Hf O Hf O O O O O Hf Hf Hf O O Hf O O O Hf O Hf O Hf O O O O Hf Hf Hf Hf O Hf O O O Hf O O O O O Hf O Hf O O O O Hf O O O O Hf O O O O O Hf O O O O O Sr O Sr Sm O Sm O Sm O Sr Sm Sr O O O", "tags": "000101101000011110101101111000110100010111000001100111101000011001010111222211211122221111112221221122221111221112222112212122111112211121222211111111111111111111", "positions_angstrom": [[9.705, 2.914, 5.182], [5.353, 4.503, 6.593], [2.316, 9.972, 5.707], [7.708, 3.405, 11.068], [0.91, 6.389, 7.523], [0.484, 8.178, 10.432], [5.541, 0.112, 13.103], [0.956, 6.766, 5.924], [0.816, 7.722, 13.32], [6.154, 0.969, 7.789], [7.594, 1.298, 5.62], [10.492, 2.656, 8.333], [0.578, 3.699, 7.237], [7.068, 7.803, 10.276], [4.135, 3.778, 9.287], [1.572, 9.344, 10.059], [1.156, 0.59, 12.826], [9.18, 1.547, 5.959], [5.134, 10.229, 10.047], [6.654, 5.392, 6.214], [0.88, 2.931, 11.797], [2.4, 10.359, 13.63], [1.204, 1.643, 8.71], [4.448, 8.033, 15.276], [6.897, 7.681, 14.844], [7.75, 3.276, 13.816], [3.782, 4.801, 13.182], [7.882, 5.614, 7.219], [3.874, 9.891, 6.244], [2.011, 6.292, 8.708], [10.465, 8.191, 11.957], [8.758, 5.847, 10.28], [5.508, 2.968, 6.076], [3.81, 6.477, 11.164], [10.183, 0.298, 5.609], [0.75, 9.684, 6.172], [4.953, 0.424, 5.541], [8.304, 7.25, 9.46], [9.308, 1.839, 7.557], [4.706, 5.343, 11.935], [10.404, 0.607, 10.444], [4.602, 4.084, 10.825], [0.666, 5.363, 5.1], [6.073, 1.426, 6.223], [3.725, 6.947, 6.406], [9.153, 5.271, 6.375], [5.13, 4.514, 8.214], [2.606, 4.709, 9.226], [0.169, 1.48, 11.854], [10.303, 4.247, 5.916], [4.221, 5.457, 5.948], [9.839, 3.505, 9.54], [0.877, 0.104, 9.206], [6.419, 1.382, 12.517], [8.434, 4.265, 9.89], [3.804, 10.355, 7.808], [9.13, 1.554, 12.409], [2.442, 7.147, 5.47], [4.506, 8.368, 6.169], [0.769, 9.697, 7.806], [0.193, 8.203, 5.707], [5.861, 8.833, 15.39], [6.002, 9.202, 12.45], [7.91, 7.113, 7.87], [4.909, 0.551, 8.757], [10.394, 7.878, 14.608], [7.689, 4.542, 8.44], [4.198, 2.158, 9.07], [3.37, 6.848, 8.002], [2.138, 8.716, 13.413], [9.632, 8.2, 9.544], [7.727, 2.42, 12.469], [0.911, 6.658, 23.461], [0.903, 2.656, 21.893], [0.911, 5.181, 22.077], [4.409, 1.404, 23.473], [1.07, 3.834, 18.169], [2.61, 10.426, 18.723], [2.661, 5.507, 23.893], [0.954, 2.512, 19.759], [7.824, 3.418, 18.227], [8.819, 8.712, 17.977], [6.158, 4.067, 22.367], [6.161, 0.256, 23.9], [0.907, 1.401, 23.473], [7.907, 10.434, 22.079], [4.3, 1.024, 18.198], [2.67, 3.844, 20.226], [2.566, 9.084, 20.29], [4.946, 6.261, 18.765], [6.198, 4.792, 18.27], [4.364, 2.478, 19.783], [7.91, 6.657, 23.464], [4.406, 7.904, 21.886], [0.909, 10.436, 22.072], [9.751, 5.017, 18.48], [2.658, 2.698, 23.848], [7.904, 2.657, 21.888], [1.03, 9.173, 18.125], [9.7, 0.116, 18.045], [6.162, 7.947, 23.841], [7.908, 1.405, 23.472], [4.41, 10.432, 22.084], [2.659, 4.065, 22.372], [9.716, 1.315, 19.731], [1.153, 1.198, 18.088], [2.64, 1.306, 20.177], [9.724, 6.536, 20.006], [6.159, 9.319, 22.369], [9.658, 9.322, 22.358], [5.885, 10.265, 18.479], [2.722, 5.127, 18.289], [6.016, 1.231, 20.083], [4.41, 6.652, 23.468], [2.653, 7.95, 23.838], [9.652, 2.701, 23.849], [7.905, 7.907, 21.879], [0.828, 7.754, 19.646], [3.177, 5.706, 16.452], [9.66, 5.512, 23.891], [4.408, 5.181, 22.078], [9.731, 3.807, 20.17], [9.66, 7.952, 23.828], [4.242, 7.75, 19.79], [4.406, 2.653, 21.888], [2.658, 9.318, 22.364], [6.14, 3.805, 20.191], [7.708, 0.642, 18.387], [0.738, 6.405, 17.996], [6.198, 8.801, 19.989], [8.195, 7.833, 19.657], [9.66, 0.257, 23.889], [6.159, 5.505, 23.892], [9.723, 9.097, 20.275], [6.327, 9.224, 16.88], [7.822, 2.193, 19.808], [2.654, 0.255, 23.892], [4.325, 3.76, 18.199], [7.909, 5.184, 22.076], [0.911, 7.906, 21.875], [6.156, 2.698, 23.842], [9.657, 4.069, 22.372], [7.803, 6.141, 18.469], [2.57, 6.596, 19.733], [9.492, 1.336, 16.46], [1.202, 6.199, 13.039], [9.442, 4.67, 16.487], [8.768, 7.087, 16.195], [3.88, 0.236, 12.958], [2.166, 8.055, 16.122], [5.051, 8.279, 10.828], [5.872, 10.34, 14.682], [8.085, 3.123, 15.958], [6.018, 5.986, 12.568], [1.975, 4.793, 11.727], [2.279, 0.19, 15.191], [7.876, 7.56, 12.676], [4.902, 5.872, 14.971], [1.154, 2.227, 15.936], [6.308, 4.721, 16.26], [1.314, 6.781, 10.086], [4.047, 8.988, 18.244]]}, "structure_after_r2SCAN": {"cell_angstrom": [10.5, 10.5, 29.0], "elements": "O Si O O O Si Si Si Si O O Si O O Si O O Si O O O Si O O O O O Si Si Si O O O O O Si O Si O Si O O O Si Si O O O Si Si O O Si O Si O O O O O O Si O O Si O O O O O O Si Hf O O Hf O Hf O Hf O O Hf O Hf O O O O O Hf Hf Hf O O Hf O O O Hf O Hf O Hf O O O O Hf Hf Hf Hf O Hf O O O Hf O O O O O Hf O Hf O O O O Hf O O O O Hf O O O O O Hf O O O O O Sr O Sr Sm O Sm O Sm O Sr Sm Sr O O O", "tags": "000101101000011110101101111000110100010111000001100111101000011001010111222211211122221111112221221122221111221112222112212122111112211121222211111111111111111111", "positions_angstrom": [[9.705, 2.914, 5.182], [5.353, 4.503, 6.593], [2.316, 9.972, 5.707], [7.727, 3.441, 11.033], [0.91, 6.389, 7.523], [0.528, 8.205, 10.404], [5.532, 0.211, 13.037], [0.956, 6.766, 5.924], [0.816, 7.798, 13.326], [6.154, 0.969, 7.789], [7.594, 1.298, 5.62], [10.492, 2.656, 8.333], [0.578, 3.699, 7.237], [7.179, 7.903, 10.27], [4.125, 3.774, 9.273], [1.61, 9.376, 10.042], [1.134, 0.495, 12.709], [9.18, 1.547, 5.959], [5.151, 10.259, 10.052], [6.654, 5.392, 6.214], [0.831, 2.871, 11.79], [2.413, 10.401, 13.56], [1.204, 1.643, 8.71], [4.505, 8.262, 15.382], [6.879, 7.844, 14.748], [7.797, 3.37, 13.734], [3.876, 4.816, 13.184], [7.882, 5.614, 7.219], [3.874, 9.891, 6.244], [2.011, 6.292, 8.708], [10.509, 8.222, 11.923], [8.81, 5.871, 10.236], [5.508, 2.968, 6.076], [3.721, 6.43, 11.148], [10.183, 0.298, 5.609], [0.75, 9.684, 6.172], [4.953, 0.424, 5.541], [8.363, 7.282, 9.44], [9.308, 1.839, 7.557], [4.711, 5.357, 11.892], [10.342, 0.576, 10.391], [4.624, 4.094, 10.795], [0.666, 5.363, 5.1], [6.073, 1.426, 6.223], [3.725, 6.947, 6.406], [9.153, 5.271, 6.375], [5.13, 4.514, 8.214], [2.601, 4.702, 9.189], [0.12, 1.426, 11.824], [10.303, 4.247, 5.916], [4.221, 5.457, 5.948], [9.862, 3.525, 9.532], [0.867, 0.107, 9.193], [6.381, 1.494, 12.449], [8.458, 4.292, 9.872], [3.804, 10.355, 7.808], [9.078, 1.519, 12.365], [2.442, 7.147, 5.47], [4.506, 8.368, 6.169], [0.769, 9.697, 7.806], [0.193, 8.203, 5.707], [5.922, 9.041, 15.376], [6.057, 9.302, 12.442], [7.91, 7.113, 7.87], [4.909, 0.551, 8.757], [10.346, 8.068, 14.553], [7.689, 4.542, 8.44], [4.182, 2.158, 9.052], [3.37, 6.848, 8.002], [2.18, 8.737, 13.418], [9.701, 8.217, 9.488], [7.727, 2.466, 12.426], [1.268, 6.947, 23.413], [1.259, 2.945, 21.845], [1.268, 5.47, 22.029], [4.766, 1.693, 23.426], [1.37, 4.104, 18.138], [2.966, 10.695, 18.674], [3.017, 5.797, 23.846], [1.283, 2.785, 19.724], [8.2, 3.756, 18.216], [9.115, 9.019, 17.94], [6.515, 4.356, 22.319], [6.518, 0.545, 23.852], [1.264, 1.69, 23.425], [8.264, 10.724, 22.031], [4.66, 1.298, 18.13], [3.009, 4.122, 20.17], [2.92, 9.372, 20.24], [5.255, 6.55, 18.688], [6.52, 5.08, 18.263], [4.715, 2.734, 19.737], [8.266, 6.946, 23.416], [4.762, 8.194, 21.838], [1.266, 10.725, 22.024], [10.072, 5.319, 18.437], [3.014, 2.987, 23.8], [8.261, 2.947, 21.84], [1.362, 9.448, 18.09], [10.046, 0.4, 17.991], [6.518, 8.236, 23.793], [8.265, 1.695, 23.424], [4.767, 10.721, 22.037], [3.016, 4.355, 22.324], [10.04, 1.596, 19.669], [1.5, 1.472, 18.056], [2.995, 1.582, 20.119], [10.065, 6.826, 19.952], [6.515, 9.608, 22.321], [10.015, 9.611, 22.31], [6.252, 10.54, 18.398], [3.029, 5.388, 18.313], [6.373, 1.489, 20.017], [4.766, 6.941, 23.421], [3.009, 8.239, 23.791], [10.008, 2.991, 23.802], [8.261, 8.196, 21.831], [1.178, 8.038, 19.627], [3.373, 5.853, 16.42], [10.017, 5.802, 23.843], [4.765, 5.47, 22.03], [10.079, 4.09, 20.132], [10.016, 8.242, 23.781], [4.598, 8.038, 19.746], [4.762, 2.943, 21.84], [3.014, 9.607, 22.316], [6.488, 4.075, 20.148], [8.037, 0.997, 18.24], [1.113, 6.677, 17.994], [6.562, 9.096, 19.932], [8.538, 8.136, 19.638], [10.017, 0.547, 23.841], [6.516, 5.795, 23.844], [10.078, 9.389, 20.223], [6.636, 9.442, 16.775], [8.164, 2.487, 19.76], [3.011, 0.545, 23.844], [4.67, 4.025, 18.171], [8.265, 5.474, 22.028], [1.268, 8.196, 21.827], [6.513, 2.988, 23.795], [10.014, 4.358, 22.325], [8.09, 6.454, 18.483], [2.925, 6.89, 19.718], [9.899, 1.607, 16.396], [1.173, 6.251, 13.132], [9.724, 5.045, 16.446], [8.716, 7.394, 16.204], [3.874, 0.274, 12.85], [2.203, 8.155, 16.108], [5.07, 8.238, 10.842], [5.853, 10.515, 14.627], [8.409, 3.368, 15.91], [6.011, 6.158, 12.366], [1.941, 4.802, 11.749], [2.336, 0.329, 15.092], [7.958, 7.756, 12.651], [5.084, 6.056, 14.944], [1.568, 2.497, 15.937], [6.635, 5.028, 16.257], [1.325, 6.793, 10.079], [4.422, 9.283, 18.226]]}, "notes_on_the_results": {"known_limit": "Where our DFT code holds a lanthanide's 4f shell in the core, it uses pslibrary's PAW files with an added f projector. That projector was set by agreement with VASP, so a repeat in VASP isn't wholly independent. "}, "run_times": ["melt and quench of 2 cells with the learned potential PET-MAD, 64 runs (162 atoms): 2,085 to 5,682 s each on 4 vCPUs (AMD EPYC, Intel Xeon).", "r²SCAN relaxation in our DFT code, 128 runs (162 atoms): 158 to 825 s each on 16 vCPUs (AMD EPYC, Intel Xeon).", "HSE06 single point in our DFT code, 4 runs (162 atoms): 717 to 1,024 s each on 16 vCPUs (Intel Xeon)."]}